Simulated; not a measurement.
{"material": "HfPt₃ on diamond(001)", "family": "contacts to diamond", "design": {"semiconductor": "diamond", "face": "(001)", "contact": "HfPt3", "termination": null}, "name": "HfPt₃ on diamond(001)", "semiconductor": "diamond", "semiconductor_face": "(001)", "contact": "HfPt3", "contact_structure": "relaxed from COD 1523507", "contact_space_group": "P6_3/mmc", "spin": "none, so any magnetic order is left out", "terminating_element": null, "segregated_element": null, "method": "Periodic cells of alternating semiconductor and contact, each with two interfaces and its own orientation of the contact, which takes the strain. The learned potential PET-MAD chose each cell's endings and arrangement. Our DFT code then relaxed all but the semiconductor's middle in r²SCAN (PAW, 480 eV). A barrier joins r²SCAN's Fermi level to the bulk's HSE06 band edges through the electrostatic potential in that middle, with spin–orbit coupling in the valence edge. It and the interface energy are means of the cell's two interfaces. The interface energy is against the bulk semiconductor and the strained contact, whose strain energy is the learned potential's, at the chemical potentials given, which are in the middle of any range that is left free, and against the pure element for any added atoms. That with no reservoir has each cell at the potentials that favour it least, of those that the two crystals allow. A relaxation has settled once its forces are under 0.12 eV/Å and the next step promises under 0.03 eV, or once they are under 0.35 eV/Å and two steps have gained under 0.03 eV.", "check_against_measurements": {"summary": "This method failed its comparison with measurements on such contacts. Against published hole barriers of 38 contacts on bare or terminated diamond, it was 0.62 eV off (root mean square), and 0.31 eV too high on average. The difference between two contacts or terminations was 0.66 eV off, which ties with the 0.67 eV of predicting none. Compounds and interface energies are unchecked. That comparison came before terminated faces were made to keep their order, and a rerun of most of those cases was no better. The calculated gap is 5.30 eV, against a measured 5.47 (as quoted by Baumann and Nemanich, Journal of Applied Physics 83, 2072, 1998). So these values are this method's, and aren't known to be a real contact's.", "properties": {}}, "notes": ["with one cell, the barrier is that of the arrangement found, and another search could give a different one", "every interface is clean and at 0 K; the search lets the outer 3 to 4 Å of each crystal mix, which for a reactive metal can take up most or all of the contact, as that may be only 11 Å thick", "the search is short and can miss the lowest arrangement, and the barriers have no image lowering or band bending", "the k-mesh is shifted to leave out the zone's centre, so states at a band's very edge aren't sampled; a negative barrier means that the Fermi level lies in the band, and its size is rough", "VASP supplied the band edges' small steps from the k-mesh to the true extrema, and the spin–orbit shift"], "electron_barrier_eV": 4.3, "hole_barrier_eV": 1.0, "hse06_band_gap_eV": 5.3, "interface_energy_J_per_m2": 4.51, "interface_energy_with_no_reservoir_J_per_m2": 4.94, "values_are": "means over the cells", "cells_without_a_result": 0, "barrier_standard_error_eV": 0.14, "barrier_standard_error_is": "from the 0.14 eV by which such a contact's cells usually scatter", "chemical_potentials_against_the_elements_eV": {"C": 0.0, "Hf": -2.3, "Pt": -0.77}, "cells": [{"contact_face": "(10-11)", "contact_strains_percent": [1.1, -4.9], "area_angstrom2": 57.1, "formula": "C198Hf15Pt41", "electron_barrier_eV": 4.3, "hole_barrier_eV": 1.0, "interface_energy_J_per_m2": 4.51, "k_mesh": [6, 4, 1], "largest_force_eV_per_angstrom": 0.253, "relaxation_settled": true, "thickest_mixed_layer_angstrom": 0.0, "contact_atoms": 56, "contact_atoms_over_3.6_angstrom_from_the_semiconductors": 40, "structure_from_the_learned_potential": {"lattice_angstrom": [[2.518, 5.035, 0.0], [-10.071, 2.518, 0.0], [2.22, 0.59, 35.884]], "species": ["Pt", "Pt", "Pt", "Hf", "Pt", "Pt", "Pt", "Pt", "Hf", "Pt", "Pt", "Hf", "Hf", "Pt", "Pt", "Pt", "C", "C", "C", "C", "C", "C", "C", "C", "C", "C", "C", "C", "C", "C", "C", "C", "C", "C", "C", "C", "C", "C", "C", "C", "C", "C", "C", "C", "C", "C", "C", "C", "C", "C", "C", "C", "C", "C", "C", "C", "C", "C", "C", "C", "C", "C", "C", "C", "C", "C", "C", "C", "C", "C", "C", "C", "C", "C", "C", "C", "C", "C", "C", "C", "C", "C", "C", "C", "C", "C", "C", "C", "C", "C", "C", "C", "C", "C", "C", "C", "C", "C", "C", "C", "C", "C", "C", "C", "C", "C", "C", "C", "C", "C", "C", "C", "C", "C", "C", "C", "C", "C", "C", "C", "C", "C", "C", "C", "C", "C", "C", "C", "C", "C", "C", "C", "C", "C", "C", "C", "C", "C", "C", "C", "C", "C", "C", "C", "C", "C", "C", "C", "C", "C", "C", "C", "C", "C", "C", "C", "C", "C", "C", "C", "C", "C", "C", "C", "C", "C", "C", "C", "C", "C", "C", "C", "C", "C", "C", "C", "C", "C", "C", "C", "C", "C", "C", "C", "C", "C", "C", "C", "C", "C", "C", "C", "C", "C", "C", "C", "C", "C", "C", "C", "C", "C", "C", "C", "C", "C", "C", "C", "C", "C", "C", "C", "C", "C", "Pt", "Pt", "Pt", "Hf", "Hf", "Pt", "Pt", "Hf", "Pt", "Pt", "Pt", "Pt", "Hf", "Pt", "Pt", "Pt", "Pt", "Hf", "Pt", "Pt", "Pt", "Hf", "Hf", "Pt", "Pt", "Pt", "Pt", "Pt", "Pt", "Hf", "Pt", "Pt", "Pt", "Hf", "Pt", "Pt", "Pt", "Hf", "Hf", "Pt"], "cartesian_positions_angstrom": [[-5.316, 3.133, -13.423], [-4.016, 5.701, -13.31], [-7.996, 3.038, -13.211], [-6.717, 5.548, -13.084], [-1.73, 4.287, -12.934], [-3.048, 1.767, -12.895], [-0.683, 0.41, -12.799], [0.626, 2.932, -12.727], [-3.779, 3.824, -11.098], [-6.463, 3.688, -10.9], [-5.025, 1.263, -10.843], [-0.06, 4.993, -10.793], [-9.135, 3.588, -10.819], [-5.235, 6.274, -10.81], [-1.448, 2.528, -10.732], [-7.834, 6.128, -10.443], [-6.349, 6.294, -8.972], [-0.815, 3.728, -8.87], [-4.158, 3.788, -8.865], [-5.814, 3.777, -8.878], [-4.246, 1.233, -8.82], [0.884, 3.768, -8.801], [-3.275, 6.284, -8.802], [-0.833, 1.286, -8.801], [-9.269, 3.79, -8.738], [-6.226, 5.046, -8.089], [-1.265, 5.007, -8.054], [-6.191, 2.531, -8.049], [-3.852, 2.527, -8.048], [-3.756, 5.02, -8.033], [-8.88, 2.506, -8.049], [1.232, 5.034, -8.003], [-1.154, 2.522, -7.974], [1.16, 2.508, -7.956], [-7.545, 2.541, -7.201], [-2.516, 2.525, -7.192], [-7.559, 5.017, -7.184], [-5.011, 5.104, -7.128], [-0.016, 5.099, -7.119], [-2.51, 4.939, -7.117], [-7.574, 7.484, -7.087], [-5.024, 2.526, -7.049], [-0.004, 2.53, -6.992], [-7.546, 3.78, -6.274], [-5.024, 6.323, -6.257], [-2.514, 6.272, -6.228], [-7.562, 6.262, -6.229], [-2.525, 1.282, -6.244], [-2.514, 3.747, -6.226], [-5.037, 3.804, -6.223], [0.001, 3.798, -6.196], [-0.007, 1.236, -6.191], [-6.29, 6.299, -5.351], [-3.771, 6.296, -5.35], [-8.805, 3.76, -5.343], [-3.782, 1.265, -5.342], [-3.781, 3.78, -5.339], [-1.253, 3.78, -5.322], [-6.299, 3.785, -5.343], [-1.267, 1.256, -5.329], [1.255, 3.772, -5.323], [-8.809, 2.514, -4.45], [-6.292, 2.513, -4.456], [-6.291, 5.042, -4.455], [-3.776, 5.041, -4.455], [1.257, 2.51, -4.45], [-3.778, 2.522, -4.448], [-1.262, 5.043, -4.445], [-1.258, 2.513, -4.44], [1.26, 5.033, -4.443], [-7.553, 2.518, -3.561], [-7.553, 5.036, -3.561], [-5.036, 2.518, -3.561], [-5.036, 5.036, -3.561], [-2.518, 2.518, -3.561], [-2.518, 5.036, -3.561], [0.0, 0.0, -3.561], [0.0, 2.518, -3.561], [0.0, 5.036, -3.561], [-7.553, 3.777, -2.67], [-7.553, 6.294, -2.67], [-5.036, 3.777, -2.67], [-5.036, 6.294, -2.67], [-2.518, 3.777, -2.67], [-5.036, 1.259, -2.67], [0.0, 1.259, -2.67], [0.0, 3.777, -2.67], [-2.518, 1.259, -2.67], [-3.777, 6.294, -1.78], [-6.294, 3.777, -1.78], [-3.777, 1.259, -1.78], [-3.777, 3.777, -1.78], [-1.259, 1.259, -1.78], [-1.259, 3.777, -1.78], [-6.294, 6.294, -1.78], [-8.812, 3.777, -1.78], [1.259, 3.777, -1.78], [-6.294, 2.518, -0.89], [-6.294, 5.036, -0.89], [-3.777, 2.518, -0.89], [-3.777, 5.036, -0.89], [-1.259, 2.518, -0.89], [-1.259, 5.036, -0.89], [-8.812, 2.518, -0.89], [1.259, 2.518, -0.89], [1.259, 5.036, -0.89], [-2.518, 5.036, 0.0], [-5.036, 2.518, 0.0], [0.0, 5.036, 0.0], [-2.518, 2.518, 0.0], [0.0, 0.0, 0.0], [0.0, 2.518, 0.0], [-5.036, 5.036, 0.0], [-7.553, 2.518, 0.0], [-7.553, 5.036, 0.0], [-2.518, 6.294, 0.89], [-5.036, 3.777, 0.89], [-2.518, 1.259, 0.89], [-2.518, 3.777, 0.89], [0.0, 1.259, 0.89], [0.0, 3.777, 0.89], [-5.036, 6.294, 0.89], [-7.553, 3.777, 0.89], [-7.553, 6.294, 0.89], [-1.259, 3.777, 1.78], [-3.777, 1.259, 1.78], [1.259, 3.777, 1.78], [-1.259, 1.259, 1.78], [-6.294, 6.294, 1.78], [-8.812, 3.777, 1.78], [-3.777, 3.777, 1.78], [-3.777, 6.294, 1.78], [-6.294, 3.777, 1.78], [-1.259, 5.036, 2.67], [-3.777, 2.518, 2.67], [1.259, 5.036, 2.67], [-1.259, 2.518, 2.67], [-8.812, 2.518, 2.67], [1.259, 2.518, 2.67], [-3.777, 5.036, 2.67], [-6.294, 2.518, 2.67], [-6.294, 5.036, 2.67], [0.0, 2.518, 3.561], [0.0, 5.036, 3.561], [-7.553, 5.036, 3.561], [0.0, 0.0, 3.561], [-5.036, 5.036, 3.561], [-7.553, 2.518, 3.561], [-2.518, 2.518, 3.561], [-2.518, 5.036, 3.561], [-5.036, 2.518, 3.561], [-5.029, 3.776, 4.451], [-7.554, 3.782, 4.45], [-5.041, 6.297, 4.442], [-2.518, 3.774, 4.451], [-2.518, 6.288, 4.448], [-7.556, 6.291, 4.447], [-0.005, 3.781, 4.454], [-2.517, 1.26, 4.451], [-0.005, 1.258, 4.454], [-6.296, 6.297, 5.334], [-6.291, 3.773, 5.33], [-3.778, 6.293, 5.33], [-8.816, 3.783, 5.339], [-3.769, 3.77, 5.342], [-3.776, 1.248, 5.339], [-1.265, 3.776, 5.347], [1.253, 3.776, 5.342], [-1.264, 1.255, 5.353], [-8.815, 2.522, 6.216], [-6.292, 2.514, 6.216], [-6.287, 5.034, 6.216], [-3.781, 2.508, 6.226], [-3.776, 5.032, 6.226], [1.247, 2.532, 6.235], [1.255, 5.027, 6.24], [-1.266, 5.03, 6.246], [-1.264, 2.513, 6.244], [-7.547, 5.052, 7.078], [-7.551, 2.492, 7.077], [-2.532, 5.043, 7.122], [-2.53, 2.49, 7.112], [0.003, 0.022, 7.121], [-5.037, 2.547, 7.124], [-5.026, 5.015, 7.132], [-0.006, 5.009, 7.145], [-0.014, 2.522, 7.169], [-7.552, 3.759, 7.88], [-2.533, 3.759, 7.949], [-7.534, 6.354, 7.98], [-2.544, 1.188, 8.022], [-5.019, 6.233, 8.011], [-5.04, 1.347, 8.006], [0.007, 1.273, 8.068], [-5.046, 3.775, 8.081], [-0.02, 3.763, 8.093], [-8.716, 3.781, 8.849], [-6.405, 3.767, 8.865], [-6.268, 6.293, 8.895], [-3.8, 1.27, 8.927], [1.318, 3.779, 8.935], [-3.713, 3.76, 8.937], [-1.37, 3.76, 8.952], [-3.766, 6.311, 8.946], [-1.323, 1.232, 8.979], [-8.365, 5.016, 9.632], [-1.768, 5.047, 9.695], [-8.441, 2.522, 9.699], [-6.728, 5.002, 9.693], [-3.315, 5.047, 9.715], [-3.397, 2.502, 9.756], [-6.741, 2.556, 9.757], [-1.739, 2.5, 9.766], [1.312, 5.021, 9.863], [-9.797, 2.674, 11.335], [-6.114, 3.768, 11.624], [0.192, 5.047, 11.701], [-8.499, 5.211, 11.714], [-4.982, 6.335, 11.69], [-2.53, 5.024, 11.742], [-1.1, 2.597, 11.792], [-3.785, 2.462, 11.992], [-8.184, 3.35, 13.622], [-6.875, 5.871, 13.693], [-4.507, 4.519, 13.79], [-5.83, 2.001, 13.829], [-0.84, 0.739, 13.98], [0.438, 3.249, 14.105], [-1.023, 5.618, 14.204], [-2.242, 3.152, 14.316], [-6.57, 4.079, 15.771], [-5.309, 6.62, 15.849], [-9.281, 3.967, 16.209], [-2.994, 5.239, 16.114], [-8.019, 6.5, 16.218], [-4.257, 2.707, 16.147], [-0.659, 3.877, 16.558], [-1.905, 1.344, 16.56], [-6.266, 2.271, 18.015], [-4.991, 4.819, 18.013], [-1.409, 5.956, 18.388], [-6.446, 7.214, 18.39], [-2.669, 3.439, 18.39], [-7.705, 4.697, 18.39], [-0.346, 2.054, 18.764], [0.928, 4.605, 18.763], [-3.432, 5.532, 20.216], [-4.683, 3.003, 20.222], [-6.129, 5.426, 20.566], [-2.346, 1.642, 20.662], [-7.393, 2.893, 20.561], [-1.08, 4.172, 20.635], [-0.033, 0.26, 20.932], [1.232, 2.795, 21.005]]}, "structure_relaxed_in_r2scan": {"lattice_angstrom": [[2.518, 5.035, 0.0], [-10.071, 2.518, 0.0], [2.068, 0.663, 35.786]], "species": ["Pt", "Pt", "Pt", "Hf", "Pt", "Pt", "Pt", "Pt", "Hf", "Pt", "Pt", "Hf", "Hf", "Pt", "Pt", "Pt", "C", "C", "C", "C", "C", "C", "C", "C", "C", "C", "C", "C", "C", "C", "C", "C", "C", "C", "C", "C", "C", "C", "C", "C", "C", "C", "C", "C", "C", "C", "C", "C", "C", "C", "C", "C", "C", "C", "C", "C", "C", "C", "C", "C", "C", "C", "C", "C", "C", "C", "C", "C", "C", "C", "C", "C", "C", "C", "C", "C", "C", "C", "C", "C", "C", "C", "C", "C", "C", "C", "C", "C", "C", "C", "C", "C", "C", "C", "C", "C", "C", "C", "C", "C", "C", "C", "C", "C", "C", "C", "C", "C", "C", "C", "C", "C", "C", "C", "C", "C", "C", "C", "C", "C", "C", "C", "C", "C", "C", "C", "C", "C", "C", "C", "C", "C", "C", "C", "C", "C", "C", "C", "C", "C", "C", "C", "C", "C", "C", "C", "C", "C", "C", "C", "C", "C", "C", "C", "C", "C", "C", "C", "C", "C", "C", "C", "C", "C", "C", "C", "C", "C", "C", "C", "C", "C", "C", "C", "C", "C", "C", "C", "C", "C", "C", "C", "C", "C", "C", "C", "C", "C", "C", "C", "C", "C", "C", "C", "C", "C", "C", "C", "C", "C", "C", "C", "C", "C", "C", "C", "C", "C", "C", "C", "C", "C", "C", "C", "Pt", "Pt", "Pt", "Hf", "Hf", "Pt", "Pt", "Hf", "Pt", "Pt", "Pt", "Pt", "Hf", "Pt", "Pt", "Pt", "Pt", "Hf", "Pt", "Pt", "Pt", "Hf", "Hf", "Pt", "Pt", "Pt", "Pt", "Pt", "Pt", "Hf", "Pt", "Pt", "Pt", "Hf", "Pt", "Pt", "Pt", "Hf", "Hf", "Pt"], "cartesian_positions_angstrom": [[-5.242, 3.09, -13.388], [-3.947, 5.685, -13.269], [-7.93, 3.007, -13.176], [-6.637, 5.501, -13.049], [-1.678, 4.229, -12.909], [-2.978, 1.732, -12.873], [-0.612, 0.392, -12.778], [0.687, 2.882, -12.702], [-3.72, 3.806, -11.077], [-6.408, 3.664, -10.868], [-4.948, 1.267, -10.915], [-0.028, 4.923, -10.806], [-9.066, 3.535, -10.781], [-5.16, 6.241, -10.734], [-1.389, 2.456, -10.702], [-7.776, 6.087, -10.436], [-6.329, 6.301, -8.948], [-0.824, 3.729, -8.885], [-4.173, 3.785, -8.864], [-5.833, 3.789, -8.864], [-4.264, 1.248, -8.84], [0.91, 3.775, -8.811], [-3.284, 6.267, -8.809], [-0.841, 1.291, -8.822], [-9.255, 3.798, -8.734], [-6.239, 5.054, -8.077], [-1.269, 5.01, -8.076], [-6.197, 2.522, -8.059], [-3.852, 2.526, -8.054], [-3.766, 5.015, -8.034], [-8.869, 2.505, -8.042], [1.242, 5.04, -8.016], [-1.157, 2.52, -7.98], [1.161, 2.519, -7.958], [-7.537, 2.531, -7.204], [-2.519, 2.514, -7.196], [-7.563, 5.021, -7.176], [-5.017, 5.102, -7.123], [-0.014, 5.096, -7.134], [-2.514, 4.955, -7.131], [-7.577, 7.496, -7.094], [-5.028, 2.517, -7.058], [-0.008, 2.534, -6.996], [-7.548, 3.773, -6.28], [-5.028, 6.323, -6.252], [-2.515, 6.276, -6.223], [-7.557, 6.268, -6.233], [-2.528, 1.277, -6.247], [-2.518, 3.753, -6.245], [-5.03, 3.795, -6.223], [-0.011, 3.803, -6.194], [-0.002, 1.241, -6.193], [-6.29, 6.297, -5.352], [-3.778, 6.294, -5.345], [-8.803, 3.767, -5.34], [-3.782, 1.265, -5.341], [-3.776, 3.779, -5.343], [-1.267, 3.778, -5.331], [-6.297, 3.784, -5.354], [-1.264, 1.257, -5.336], [1.257, 3.781, -5.331], [-8.808, 2.514, -4.454], [-6.292, 2.52, -4.456], [-6.294, 5.038, -4.458], [-3.775, 5.036, -4.45], [1.26, 2.519, -4.449], [-3.78, 2.524, -4.45], [-1.262, 5.038, -4.45], [-1.26, 2.517, -4.446], [1.257, 5.038, -4.445], [-7.553, 2.518, -3.561], [-7.553, 5.036, -3.561], [-5.036, 2.518, -3.561], [-5.036, 5.036, -3.561], [-2.518, 2.518, -3.561], [-2.518, 5.036, -3.561], [0.0, 0.0, -3.561], [0.0, 2.518, -3.561], [0.0, 5.036, -3.561], [-7.553, 3.777, -2.67], [-7.553, 6.294, -2.67], [-5.036, 3.777, -2.67], [-5.036, 6.294, -2.67], [-2.518, 3.777, -2.67], [-5.036, 1.259, -2.67], [0.0, 1.259, -2.67], [0.0, 3.777, -2.67], [-2.518, 1.259, -2.67], [-3.777, 6.294, -1.78], [-6.294, 3.777, -1.78], [-3.777, 1.259, -1.78], [-3.777, 3.777, -1.78], [-1.259, 1.259, -1.78], [-1.259, 3.777, -1.78], [-6.294, 6.294, -1.78], [-8.812, 3.777, -1.78], [1.259, 3.777, -1.78], [-6.294, 2.518, -0.89], [-6.294, 5.036, -0.89], [-3.777, 2.518, -0.89], [-3.777, 5.036, -0.89], [-1.259, 2.518, -0.89], [-1.259, 5.036, -0.89], [-8.812, 2.518, -0.89], [1.259, 2.518, -0.89], [1.259, 5.036, -0.89], [-2.518, 5.036, 0.0], [-5.036, 2.518, 0.0], [0.0, 5.036, 0.0], [-2.518, 2.518, 0.0], [0.0, 0.0, 0.0], [0.0, 2.518, 0.0], [-5.036, 5.036, 0.0], [-7.553, 2.518, 0.0], [-7.553, 5.036, 0.0], [-2.518, 6.294, 0.89], [-5.036, 3.777, 0.89], [-2.518, 1.259, 0.89], [-2.518, 3.777, 0.89], [0.0, 1.259, 0.89], [0.0, 3.777, 0.89], [-5.036, 6.294, 0.89], [-7.553, 3.777, 0.89], [-7.553, 6.294, 0.89], [-1.259, 3.777, 1.78], [-3.777, 1.259, 1.78], [1.259, 3.777, 1.78], [-1.259, 1.259, 1.78], [-6.294, 6.294, 1.78], [-8.812, 3.777, 1.78], [-3.777, 3.777, 1.78], [-3.777, 6.294, 1.78], [-6.294, 3.777, 1.78], [-1.259, 5.036, 2.67], [-3.777, 2.518, 2.67], [1.259, 5.036, 2.67], [-1.259, 2.518, 2.67], [-8.812, 2.518, 2.67], [1.259, 2.518, 2.67], [-3.777, 5.036, 2.67], [-6.294, 2.518, 2.67], [-6.294, 5.036, 2.67], [0.0, 2.518, 3.561], [0.0, 5.036, 3.561], [-7.553, 5.036, 3.561], [0.0, 0.0, 3.561], [-5.036, 5.036, 3.561], [-7.553, 2.518, 3.561], [-2.518, 2.518, 3.561], [-2.518, 5.036, 3.561], [-5.036, 2.518, 3.561], [-5.034, 3.777, 4.449], [-7.554, 3.78, 4.449], [-5.033, 6.297, 4.448], [-2.518, 3.774, 4.452], [-2.517, 6.29, 4.451], [-7.556, 6.292, 4.45], [-0.004, 3.778, 4.454], [-2.52, 1.26, 4.455], [-0.002, 1.258, 4.452], [-6.293, 6.293, 5.331], [-6.292, 3.774, 5.335], [-3.773, 6.29, 5.339], [-8.814, 3.778, 5.34], [-3.774, 3.772, 5.341], [-3.779, 1.254, 5.344], [-1.263, 3.77, 5.349], [1.252, 3.778, 5.344], [-1.26, 1.257, 5.348], [-8.809, 2.514, 6.218], [-6.287, 2.513, 6.221], [-6.287, 5.037, 6.221], [-3.778, 2.515, 6.232], [-3.774, 5.032, 6.232], [1.25, 2.528, 6.234], [1.256, 5.032, 6.24], [-1.26, 5.031, 6.236], [-1.26, 2.506, 6.248], [-7.548, 5.054, 7.082], [-7.544, 2.493, 7.085], [-2.522, 5.055, 7.114], [-2.526, 2.498, 7.114], [0.006, 0.028, 7.122], [-5.035, 2.541, 7.132], [-5.027, 5.014, 7.139], [-0.007, 5.008, 7.14], [-0.007, 2.525, 7.17], [-7.55, 3.762, 7.886], [-2.53, 3.777, 7.947], [-7.528, 6.353, 7.983], [-2.538, 1.191, 8.013], [-5.023, 6.233, 8.021], [-5.039, 1.342, 8.021], [0.006, 1.275, 8.065], [-5.038, 3.776, 8.087], [-0.019, 3.768, 8.093], [-8.719, 3.775, 8.847], [-6.401, 3.773, 8.869], [-6.277, 6.29, 8.905], [-3.788, 1.272, 8.927], [1.315, 3.788, 8.93], [-3.706, 3.769, 8.945], [-1.361, 3.764, 8.946], [-3.769, 6.318, 8.963], [-1.317, 1.236, 8.968], [-8.372, 5.012, 9.623], [-1.756, 5.054, 9.698], [-8.463, 2.52, 9.7], [-6.714, 5.003, 9.71], [-3.293, 5.047, 9.728], [-3.388, 2.507, 9.753], [-6.73, 2.563, 9.772], [-1.726, 2.5, 9.754], [1.292, 5.026, 9.839], [-9.845, 2.723, 11.325], [-6.164, 3.841, 11.59], [0.13, 5.087, 11.631], [-8.556, 5.275, 11.67], [-5.003, 6.407, 11.696], [-2.598, 5.027, 11.798], [-1.142, 2.628, 11.758], [-3.829, 2.486, 11.966], [-8.236, 3.406, 13.591], [-6.936, 5.893, 13.667], [-4.568, 4.559, 13.761], [-5.87, 2.062, 13.798], [-0.912, 0.787, 13.939], [0.382, 3.28, 14.067], [-1.085, 5.638, 14.159], [-2.306, 3.197, 14.28], [-6.623, 4.118, 15.724], [-5.37, 6.658, 15.773], [-9.336, 4.002, 16.167], [-3.061, 5.284, 16.078], [-8.081, 6.536, 16.17], [-4.308, 2.739, 16.097], [-0.724, 3.903, 16.52], [-1.969, 1.366, 16.526], [-6.338, 2.313, 17.965], [-5.06, 4.879, 17.97], [-1.481, 5.992, 18.338], [-6.516, 7.251, 18.338], [-2.74, 3.475, 18.338], [-7.775, 4.733, 18.337], [-0.419, 2.07, 18.705], [0.859, 4.635, 18.71], [-3.511, 5.583, 20.15], [-4.755, 3.046, 20.156], [-6.214, 5.464, 20.508], [-2.418, 1.666, 20.598], [-7.468, 2.931, 20.505], [-1.171, 4.21, 20.579], [-0.109, 0.292, 20.901], [1.144, 2.832, 20.952]]}}], "notes_on_the_results": {"notes": ["the search could add or remove atoms at the chemical potentials given, as if from a reservoir, and the interface energy includes what that gained; had the two crystals been their only source, with pure elements left over, the same cells would give 4.94 J/m², or less if those elements reacted in turn"]}, "run_times": ["structure search with the learned potential PET-MAD (254 atoms): 1,736 s on 16 vCPUs (AMD EPYC).", "r²SCAN relaxation in our DFT code (254 atoms): 866 s on 16 vCPUs (Intel Xeon).", "r²SCAN single point in our DFT code (254 atoms): 3,066 s on 16 vCPUs (Intel Xeon)."]}